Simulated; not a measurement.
{"material": "amorphous Mg₀.₇La₀.₃O₁.₁₅ on 4H-SiC", "family": "amorphous insulators on GaN and silicon carbide", "design": {"channel": "4H-SiC", "host": "Mg", "guest": "La", "share": 0.3, "nitrogen": 0}, "what": "one periodic stack of amorphous Mg₀.₇La₀.₃O₁.₁₅ and 4H-SiC(0001), with two interfaces", "formula": "La14Mg33C120H24O66Si120", "method": "Quenched from the melt with the learned potential PET-MAD, and partly relaxed in r²SCAN with the channel's inner planes held. The barriers use this stack's line-up, HSE06 edges for the channel, and dielectric-dependent PBE0 edges for the vibrating glass. The channel is two mirrored halves, whose backs are capped with hydrogen and face each other across a gap.", "check_against_measurements": {"summary": "Barriers for holes were compared with 18 photoemission values from three groups, mostly of simple oxides on GaN. A change of insulator within one group's values was 0.63 eV off, against 1.03 eV for predicting no change, but among the metal oxides alone it was hardly better than predicting no change. Barriers for electrons failed the same check (1.6 eV off, no better than no change), and oxynitrides, the interface's own dipole and the other properties are unchecked.", "properties": {"barrier for holes": {"bar": "missed, with an error in a change of 0.63 eV, where 0.5 was allowed and predicting no change gives 1.03", "least_change_taken_as_resolved": "0.65 eV"}}, "failed": {"barrier for electrons": "an error in a change of 1.63 eV, against a bar of 0.50 and 1.60 for predicting no change"}}, "known_limit": "Against 12 measured cases on GaN and SiC, ten of this method's conduction edges were within about 0.8 eV, as often high as low. MgO's was about 3 eV too low, and that of an oxide of Al and Ti 1.5 eV too high. So a change in the barrier for electrons between insulators was no better than predicting none.", "caveats": ["By our own rule, a cell is partly crystallised if its cations' strongest Bragg peak is over half a perfect crystal's. Glassy ones have 0.15 to 0.4 of it, and some lie between.", "The hybrid's gaps of these glasses can miss those of real films by about 2 eV either way. Silica's is 9.9 eV against a measured 8.9 (Afanas'ev and Stesmans, 2000), and MgO's barriers on GaN are 2.3 eV for holes and 0.1 for electrons, against a measured 1.2 and 2.8 (Supardan and colleagues, 2019)."], "why_null": "On GaN, this method put the conduction edge about 3 eV too low for MgO, and 1.5 eV too high for an oxide of Al and Ti, so it gives no barrier for electrons for insulators like those.", "quench_ps": 13.8, "partly_crystallised": false, "strongest_bragg_peak_of_the_cations": 0.302, "barriers_ev": {"electrons": null, "holes": 2.528}, "r2scan_gap_at_one_k_point_ev": 2.221, "largest_force_left_ev_angstrom": 0.408, "structure_from_learned_potential": {"lattice_angstrom": [[9.228, 5.328, 0.0], [-9.228, 5.328, 0.0], [0.0, 0.0, 44.828]], "sites_fractional": [["Si", 0.9985, 0.5018, 0.6106], ["Si", 0.165, 0.8354, 0.6116], ["Si", 0.9986, 0.002, 0.6116], ["Si", 0.1654, 0.3337, 0.6108], ["Si", 0.3315, 0.6678, 0.611], ["Si", 0.3311, 0.1675, 0.6117], ["Si", 0.4994, 0.5015, 0.6116], ["Si", 0.6655, 0.8352, 0.6109], ["Si", 0.4975, 0.002, 0.6114], ["Si", 0.6648, 0.3337, 0.6118], ["Si", 0.832, 0.669, 0.6109], ["Si", 0.8311, 0.1689, 0.6115], ["C", 0.1654, 0.6688, 0.5974], ["C", 0.3313, 0.0013, 0.5975], ["C", 0.1654, 0.1672, 0.5973], ["C", 0.3325, 0.5011, 0.5974], ["C", 0.4985, 0.8349, 0.5974], ["C", 0.4986, 0.334, 0.5978], ["C", 0.6653, 0.6681, 0.5973], ["C", 0.8323, 0.0023, 0.5976], ["C", 0.665, 0.1679, 0.5975], ["C", 0.8311, 0.5009, 0.5975], ["C", 0.9989, 0.8353, 0.5975], ["C", 0.9986, 0.3344, 0.5973], ["Si", 0.1665, 0.6672, 0.5551], ["Si", 0.3329, 0.0002, 0.5553], ["Si", 0.1665, 0.1666, 0.5552], ["Si", 0.3333, 0.5002, 0.5552], ["Si", 0.4997, 0.8336, 0.5552], ["Si", 0.4997, 0.3333, 0.5554], ["Si", 0.6663, 0.6668, 0.5551], ["Si", 0.8332, 0.0005, 0.5552], ["Si", 0.6663, 0.1669, 0.5553], ["Si", 0.8327, 0.5, 0.5552], ["Si", 0.9999, 0.8338, 0.5552], ["Si", 0.9996, 0.3333, 0.5551], ["C", 0.1667, 0.5, 0.5412], ["C", 0.3333, 0.8333, 0.5412], ["C", 0.1667, 1.0, 0.5412], ["C", 0.3333, 0.3333, 0.5412], ["C", 0.5, 0.6667, 0.5412], ["C", 0.5, 0.1667, 0.5412], ["C", 0.6667, 0.5, 0.5412], ["C", 0.8333, 0.8333, 0.5412], ["C", 0.6667, 1.0, 0.5412], ["C", 0.8333, 0.3333, 0.5412], ["C", 0.0, 0.6667, 0.5412], ["C", 0.0, 0.1667, 0.5412], ["Si", 0.1667, 0.5, 0.499], ["Si", 0.3333, 0.8333, 0.499], ["Si", 0.1667, 1.0, 0.499], ["Si", 0.3333, 0.3333, 0.499], ["Si", 0.5, 0.6667, 0.499], ["Si", 0.5, 0.1667, 0.499], ["Si", 0.6667, 0.5, 0.499], ["Si", 0.8333, 0.8333, 0.499], ["Si", 0.6667, 1.0, 0.499], ["Si", 0.8333, 0.3333, 0.499], ["Si", 0.0, 0.6667, 0.499], ["Si", 0.0, 0.1667, 0.499], ["C", 0.1667, 0.6667, 0.4849], ["C", 0.3333, 0.0, 0.4849], ["C", 0.1667, 0.1667, 0.4849], ["C", 0.3333, 0.5, 0.4849], ["C", 0.5, 0.8333, 0.4849], ["C", 0.5, 0.3333, 0.4849], ["C", 0.6667, 0.6667, 0.4849], ["C", 0.8333, 0.0, 0.4849], ["C", 0.6667, 0.1667, 0.4849], ["C", 0.8333, 0.5, 0.4849], ["C", 0.0, 0.8333, 0.4849], ["C", 0.0, 0.3333, 0.4849], ["Si", 0.1667, 0.6667, 0.4428], ["Si", 0.3333, 0.0, 0.4428], ["Si", 0.1667, 0.1667, 0.4428], ["Si", 0.3333, 0.5, 0.4428], ["Si", 0.5, 0.8333, 0.4428], ["Si", 0.5, 0.3333, 0.4428], ["Si", 0.6667, 0.6667, 0.4428], ["Si", 0.8333, 0.0, 0.4428], ["Si", 0.6667, 0.1667, 0.4428], ["Si", 0.8333, 0.5, 0.4428], ["Si", 0.0, 0.8333, 0.4428], ["Si", 0.0, 0.3333, 0.4428], ["C", 1.0, 0.5, 0.4289], ["C", 0.1667, 0.8333, 0.4289], ["C", 0.0, 0.0, 0.4289], ["C", 0.1667, 0.3333, 0.4289], ["C", 0.3333, 0.6667, 0.4289], ["C", 0.3333, 0.1667, 0.4289], ["C", 0.5, 0.5, 0.4289], ["C", 0.6667, 0.8333, 0.4289], ["C", 0.5, 1.0, 0.4289], ["C", 0.6667, 0.3333, 0.4289], ["C", 0.8333, 0.6667, 0.4289], ["C", 0.8333, 0.1667, 0.4289], ["Si", 1.0, 0.5, 0.3866], ["Si", 0.1667, 0.8333, 0.3866], ["Si", 0.0, 0.0, 0.3866], ["Si", 0.1667, 0.3333, 0.3866], ["Si", 0.3333, 0.6667, 0.3866], ["Si", 0.3333, 0.1667, 0.3866], ["Si", 0.5, 0.5, 0.3866], ["Si", 0.6667, 0.8333, 0.3866], ["Si", 0.5, 1.0, 0.3866], ["Si", 0.6667, 0.3333, 0.3866], ["Si", 0.8333, 0.6667, 0.3866], ["Si", 0.8333, 0.1667, 0.3866], ["C", 0.1667, 0.6667, 0.3726], ["C", 0.3333, 0.0, 0.3726], ["C", 0.1667, 0.1667, 0.3726], ["C", 0.3333, 0.5, 0.3726], ["C", 0.5, 0.8333, 0.3726], ["C", 0.5, 0.3333, 0.3726], ["C", 0.6667, 0.6667, 0.3726], ["C", 0.8333, 0.0, 0.3726], ["C", 0.6667, 0.1667, 0.3726], ["C", 0.8333, 0.5, 0.3726], ["C", 0.0, 0.8333, 0.3726], ["C", 0.0, 0.3333, 0.3726], ["H", 0.1667, 0.6667, 0.3487], ["H", 0.3333, 0.0, 0.3487], ["H", 0.1667, 0.1667, 0.3487], ["H", 0.3333, 0.5, 0.3487], ["H", 0.5, 0.8333, 0.3487], ["H", 0.5, 0.3333, 0.3487], ["H", 0.6667, 0.6667, 0.3487], ["H", 0.8333, 0.0, 0.3487], ["H", 0.6667, 0.1667, 0.3487], ["H", 0.8333, 0.5, 0.3487], ["H", 0.0, 0.8333, 0.3487], ["H", 0.0, 0.3333, 0.3487], ["Si", 0.998, 0.4991, 0.0001], ["Si", 0.1671, 0.8316, 0.002], ["Si", 0.9974, 0.9924, 0.0004], ["Si", 0.169, 0.3331, 0.0002], ["Si", 0.3336, 0.6656, 0.0008], ["Si", 0.3288, 0.1649, 0.0002], ["Si", 0.503, 0.5045, 0.9991], ["Si", 0.6658, 0.8337, 0.9987], ["Si", 0.4967, 0.9987, 0.9978], ["Si", 0.6637, 0.3332, 0.9986], ["Si", 0.8367, 0.6654, 0.0017], ["Si", 0.8364, 0.1637, 0.9994], ["C", 0.1657, 0.6641, 0.0147], ["C", 0.3342, 0.001, 0.0141], ["C", 0.1634, 0.1638, 0.014], ["C", 0.3356, 0.4996, 0.0142], ["C", 0.5004, 0.8351, 0.0132], ["C", 0.498, 0.3337, 0.0131], ["C", 0.6685, 0.6686, 0.0137], ["C", 0.8323, 0.9971, 0.0138], ["C", 0.6665, 0.1657, 0.0118], ["C", 0.8307, 0.4957, 0.0142], ["C", 0.001, 0.8308, 0.0156], ["C", 0.0006, 0.3327, 0.0136], ["Si", 0.1663, 0.6659, 0.0565], ["Si", 0.334, 0.0004, 0.0562], ["Si", 0.166, 0.1662, 0.0562], ["Si", 0.3339, 0.4998, 0.0562], ["Si", 0.5004, 0.8342, 0.0557], ["Si", 0.4998, 0.3336, 0.0557], ["Si", 0.6667, 0.6672, 0.056], ["Si", 0.8328, 0.9993, 0.056], ["Si", 0.6665, 0.1664, 0.0552], ["Si", 0.8326, 0.4987, 0.0563], ["Si", 0.0001, 0.8331, 0.0569], ["Si", 0.0, 0.3332, 0.056], ["C", 0.1667, 0.5, 0.0701], ["C", 0.3333, 0.8333, 0.0701], ["C", 0.1667, 1.0, 0.0701], ["C", 0.3333, 0.3333, 0.0701], ["C", 0.5, 0.6667, 0.0701], ["C", 0.5, 0.1667, 0.0701], ["C", 0.6667, 0.5, 0.0701], ["C", 0.8333, 0.8333, 0.0701], ["C", 0.6667, 1.0, 0.0701], ["C", 0.8333, 0.3333, 0.0701], ["C", 0.0, 0.6667, 0.0701], ["C", 0.0, 0.1667, 0.0701], ["Si", 0.1667, 0.5, 0.1123], ["Si", 0.3333, 0.8333, 0.1123], ["Si", 0.1667, 1.0, 0.1123], ["Si", 0.3333, 0.3333, 0.1123], ["Si", 0.5, 0.6667, 0.1123], ["Si", 0.5, 0.1667, 0.1123], ["Si", 0.6667, 0.5, 0.1123], ["Si", 0.8333, 0.8333, 0.1123], ["Si", 0.6667, 1.0, 0.1123], ["Si", 0.8333, 0.3333, 0.1123], ["Si", 0.0, 0.6667, 0.1123], ["Si", 0.0, 0.1667, 0.1123], ["C", 0.1667, 0.6667, 0.1264], ["C", 0.3333, 0.0, 0.1264], ["C", 0.1667, 0.1667, 0.1264], ["C", 0.3333, 0.5, 0.1264], ["C", 0.5, 0.8333, 0.1264], ["C", 0.5, 0.3333, 0.1264], ["C", 0.6667, 0.6667, 0.1264], ["C", 0.8333, 0.0, 0.1264], ["C", 0.6667, 0.1667, 0.1264], ["C", 0.8333, 0.5, 0.1264], ["C", 0.0, 0.8333, 0.1264], ["C", 0.0, 0.3333, 0.1264], ["Si", 0.1667, 0.6667, 0.1685], ["Si", 0.3333, 0.0, 0.1685], ["Si", 0.1667, 0.1667, 0.1685], ["Si", 0.3333, 0.5, 0.1685], ["Si", 0.5, 0.8333, 0.1685], ["Si", 0.5, 0.3333, 0.1685], ["Si", 0.6667, 0.6667, 0.1685], ["Si", 0.8333, 0.0, 0.1685], ["Si", 0.6667, 0.1667, 0.1685], ["Si", 0.8333, 0.5, 0.1685], ["Si", 0.0, 0.8333, 0.1685], ["Si", 0.0, 0.3333, 0.1685], ["C", 1.0, 0.5, 0.1824], ["C", 0.1667, 0.8333, 0.1824], ["C", 0.0, 0.0, 0.1824], ["C", 0.1667, 0.3333, 0.1824], ["C", 0.3333, 0.6667, 0.1824], ["C", 0.3333, 0.1667, 0.1824], ["C", 0.5, 0.5, 0.1824], ["C", 0.6667, 0.8333, 0.1824], ["C", 0.5, 1.0, 0.1824], ["C", 0.6667, 0.3333, 0.1824], ["C", 0.8333, 0.6667, 0.1824], ["C", 0.8333, 0.1667, 0.1824], ["Si", 1.0, 0.5, 0.2247], ["Si", 0.1667, 0.8333, 0.2247], ["Si", 0.0, 0.0, 0.2247], ["Si", 0.1667, 0.3333, 0.2247], ["Si", 0.3333, 0.6667, 0.2247], ["Si", 0.3333, 0.1667, 0.2247], ["Si", 0.5, 0.5, 0.2247], ["Si", 0.6667, 0.8333, 0.2247], ["Si", 0.5, 1.0, 0.2247], ["Si", 0.6667, 0.3333, 0.2247], ["Si", 0.8333, 0.6667, 0.2247], ["Si", 0.8333, 0.1667, 0.2247], ["C", 0.1667, 0.6667, 0.2387], ["C", 0.3333, 0.0, 0.2387], ["C", 0.1667, 0.1667, 0.2387], ["C", 0.3333, 0.5, 0.2387], ["C", 0.5, 0.8333, 0.2387], ["C", 0.5, 0.3333, 0.2387], ["C", 0.6667, 0.6667, 0.2387], ["C", 0.8333, 0.0, 0.2387], ["C", 0.6667, 0.1667, 0.2387], ["C", 0.8333, 0.5, 0.2387], ["C", 0.0, 0.8333, 0.2387], ["C", 0.0, 0.3333, 0.2387], ["H", 0.1667, 0.6667, 0.2626], ["H", 0.3333, 0.0, 0.2626], ["H", 0.1667, 0.1667, 0.2626], ["H", 0.3333, 0.5, 0.2626], ["H", 0.5, 0.8333, 0.2626], ["H", 0.5, 0.3333, 0.2626], ["H", 0.6667, 0.6667, 0.2626], ["H", 0.8333, 0.0, 0.2626], ["H", 0.6667, 0.1667, 0.2626], ["H", 0.8333, 0.5, 0.2626], ["H", 0.0, 0.8333, 0.2626], ["H", 0.0, 0.3333, 0.2626], ["O", 0.201, 0.6041, 0.7565], ["Mg", 0.8875, 0.4478, 0.8374], ["O", 0.6655, 0.8369, 0.6478], ["Mg", 0.673, 0.6754, 0.6722], ["O", 0.7889, 0.6914, 0.9048], ["La", 0.3305, 0.1995, 0.7419], ["O", 0.1958, 0.9187, 0.9051], ["O", 0.9988, 0.1733, 0.699], ["O", 0.8465, 0.1573, 0.9628], ["O", 0.7332, 0.3113, 0.8638], ["O", 0.9918, 0.6706, 0.6969], ["O", 0.9975, 0.0042, 0.6484], ["Mg", 0.9898, 0.8365, 0.6733], ["O", 0.8029, 0.8595, 0.8076], ["O", 0.3283, 0.1668, 0.6487], ["O", 0.0912, 0.9699, 0.8278], ["Mg", 0.7809, 0.4714, 0.7301], ["Mg", 0.3254, 0.0012, 0.6734], ["O", 0.8468, 0.6645, 0.9655], ["O", 0.8312, 0.6717, 0.6477], ["O", 0.3313, 0.6591, 0.9648], ["Mg", 0.5091, 0.5135, 0.7181], ["O", 0.847, 0.62, 0.8343], ["O", 0.5122, 0.4603, 0.8407], ["O", 0.3749, 0.9819, 0.7611], ["Mg", 0.9453, 0.7783, 0.8003], ["O", 0.0116, 0.3424, 0.9143], ["O", 0.3464, 0.6197, 0.8092], ["La", 0.6549, 0.472, 0.8771], ["O", 0.6347, 0.0371, 0.9039], ["O", 0.5754, 0.7769, 0.8671], ["O", 0.3213, 0.8261, 0.7001], ["O", 0.665, 0.3335, 0.6488], ["Mg", 0.3266, 0.4953, 0.6713], ["Mg", 0.4754, 0.3331, 0.9446], ["La", 0.9846, 0.3168, 0.736], ["O", 0.3229, 0.1634, 0.9632], ["O", 0.1754, 0.3384, 0.9637], ["O", 0.1628, 0.8368, 0.6485], ["Mg", 0.0032, 0.3424, 0.6703], ["O", 0.6234, 0.0346, 0.8043], ["La", 0.0184, 0.6988, 0.9297], ["Mg", 0.1556, 0.6636, 0.6727], ["O", 0.9983, 0.5051, 0.9634], ["O", 0.075, 0.5591, 0.8556], ["O", 0.9969, 0.5026, 0.6473], ["Mg", 0.4377, 0.5949, 0.8455], ["Mg", 0.9758, 0.0064, 0.7257], ["O", 0.1476, 0.0023, 0.7021], ["Mg", 0.2629, 0.0003, 0.8003], ["Mg", 0.6624, 0.8546, 0.722], ["Mg", 0.5002, 0.3271, 0.6739], ["O", 0.6585, 0.8253, 0.9617], ["O", 0.3299, 0.668, 0.6478], ["Mg", 0.1575, 0.4822, 0.8268], ["Mg", 0.6781, 0.9125, 0.7828], ["O", 0.8973, 0.6267, 0.765], ["O", 0.1697, 0.834, 0.9656], ["La", 0.8233, 0.853, 0.8618], ["O", 0.4703, 0.4799, 0.7592], ["O", 0.5008, 0.5033, 0.6483], ["O", 0.1648, 0.3323, 0.6475], ["O", 0.6664, 0.5049, 0.699], ["La", 0.1213, 0.807, 0.7356], ["O", 0.3649, 0.014, 0.844], ["O", 0.5151, 0.818, 0.7531], ["O", 0.3464, 0.3418, 0.6988], ["O", 0.9918, 0.9755, 0.9645], ["O", 0.4797, 0.15, 0.7011], ["Mg", 0.3079, 0.9982, 0.9425], ["O", 0.9794, 0.399, 0.8034], ["La", 0.0362, 0.1426, 0.9306], ["Mg", 0.8333, 0.5065, 0.6717], ["O", 0.6449, 0.9958, 0.6976], ["La", 0.7662, 0.251, 0.9274], ["La", 0.2689, 0.1972, 0.8623], ["O", 0.831, 0.1739, 0.6485], ["Mg", 0.3072, 0.4965, 0.7734], ["O", 0.0159, 0.0725, 0.8793], ["La", 0.4783, 0.8102, 0.9259], ["Mg", 0.4962, 0.8377, 0.6696], ["Mg", 0.485, 0.9859, 0.7238], ["La", 0.5924, 0.0544, 0.8539], ["O", 0.4989, 0.6714, 0.6988], ["O", 0.1611, 0.2925, 0.7654], ["O", 0.442, 0.2993, 0.9015], ["Mg", 0.0394, 0.5803, 0.7832], ["O", 0.1681, 0.4997, 0.6971], ["Mg", 0.8285, 0.0113, 0.6724], ["O", 0.481, 0.9935, 0.9606], ["Mg", 0.162, 0.4984, 0.9447], ["Mg", 0.3516, 0.783, 0.7822], ["Mg", 0.5539, 0.1429, 0.7813], ["La", 0.161, 0.8064, 0.8572], ["Mg", 0.7022, 0.683, 0.9453], ["O", 0.1613, 0.7775, 0.8002], ["O", 0.848, 0.0377, 0.7553], ["Mg", 0.666, 0.1756, 0.6772], ["O", 0.4935, 0.003, 0.648], ["O", 0.0911, 0.9866, 0.7644], ["Mg", 0.3276, 0.6637, 0.7207], ["O", 0.4128, 0.2119, 0.7947], ["O", 0.2291, 0.6464, 0.9107], ["O", 0.6716, 0.3262, 0.7615], ["O", 0.6515, 0.3337, 0.9615], ["O", 0.2386, 0.411, 0.8575], ["La", 0.0068, 0.1041, 0.7963], ["Mg", 0.1661, 0.174, 0.6744], ["Mg", 0.1388, 0.4756, 0.8854], ["O", 0.8241, 0.8515, 0.6999], ["O", 0.5197, 0.5154, 0.962], ["O", 0.8398, 0.3536, 0.701], ["La", 0.6189, 0.4648, 0.7937]]}, "structure_after_r2scan": {"lattice_angstrom": [[9.228, 5.328, 0.0], [-9.228, 5.328, 0.0], [0.0, 0.0, 44.828]], "sites_fractional": [["Si", 0.0017, 0.502, 0.6106], ["Si", 0.1673, 0.8351, 0.6114], ["Si", 0.0012, 0.0022, 0.6116], ["Si", 0.168, 0.3339, 0.611], ["Si", 0.334, 0.6677, 0.611], ["Si", 0.3336, 0.1682, 0.6114], ["Si", 0.502, 0.5013, 0.6114], ["Si", 0.6682, 0.8355, 0.6108], ["Si", 0.5002, 0.0021, 0.6114], ["Si", 0.6679, 0.334, 0.6115], ["Si", 0.835, 0.6692, 0.6108], ["Si", 0.8336, 0.1684, 0.6114], ["C", 0.1679, 0.6687, 0.5972], ["C", 0.3337, 0.0015, 0.5975], ["C", 0.1675, 0.1677, 0.5973], ["C", 0.3347, 0.501, 0.5975], ["C", 0.5008, 0.835, 0.5974], ["C", 0.5011, 0.3342, 0.5976], ["C", 0.6678, 0.6682, 0.5973], ["C", 0.8348, 0.0023, 0.5975], ["C", 0.6674, 0.1678, 0.5975], ["C", 0.8341, 0.5013, 0.5974], ["C", 0.0013, 0.8356, 0.5974], ["C", 0.001, 0.3343, 0.5974], ["Si", 0.1669, 0.6671, 0.5552], ["Si", 0.3332, 0.0002, 0.5554], ["Si", 0.1667, 0.1666, 0.5553], ["Si", 0.3336, 0.5, 0.5553], ["Si", 0.5, 0.8336, 0.5553], ["Si", 0.5001, 0.3333, 0.5554], ["Si", 0.6667, 0.6668, 0.5552], ["Si", 0.8336, 0.0005, 0.5553], ["Si", 0.6667, 0.1667, 0.5553], ["Si", 0.8332, 0.5001, 0.5552], ["Si", 0.0003, 0.8338, 0.5553], ["Si", 0.0, 0.3332, 0.5552], ["C", 0.1667, 0.5, 0.5412], ["C", 0.3333, 0.8333, 0.5412], ["C", 0.1667, 1.0, 0.5412], ["C", 0.3333, 0.3333, 0.5412], ["C", 0.5, 0.6667, 0.5412], ["C", 0.5, 0.1667, 0.5412], ["C", 0.6667, 0.5, 0.5412], ["C", 0.8333, 0.8333, 0.5412], ["C", 0.6667, 1.0, 0.5412], ["C", 0.8333, 0.3333, 0.5412], ["C", 0.0, 0.6667, 0.5412], ["C", 0.0, 0.1667, 0.5412], ["Si", 0.1667, 0.5, 0.499], ["Si", 0.3333, 0.8333, 0.499], ["Si", 0.1667, 1.0, 0.499], ["Si", 0.3333, 0.3333, 0.499], ["Si", 0.5, 0.6667, 0.499], ["Si", 0.5, 0.1667, 0.499], ["Si", 0.6667, 0.5, 0.499], ["Si", 0.8333, 0.8333, 0.499], ["Si", 0.6667, 1.0, 0.499], ["Si", 0.8333, 0.3333, 0.499], ["Si", 0.0, 0.6667, 0.499], ["Si", 0.0, 0.1667, 0.499], ["C", 0.1667, 0.6667, 0.4849], ["C", 0.3333, 0.0, 0.4849], ["C", 0.1667, 0.1667, 0.4849], ["C", 0.3333, 0.5, 0.4849], ["C", 0.5, 0.8333, 0.4849], ["C", 0.5, 0.3333, 0.4849], ["C", 0.6667, 0.6667, 0.4849], ["C", 0.8333, 0.0, 0.4849], ["C", 0.6667, 0.1667, 0.4849], ["C", 0.8333, 0.5, 0.4849], ["C", 0.0, 0.8333, 0.4849], ["C", 0.0, 0.3333, 0.4849], ["Si", 0.1667, 0.6667, 0.4428], ["Si", 0.3333, 0.0, 0.4428], ["Si", 0.1667, 0.1667, 0.4428], ["Si", 0.3333, 0.5, 0.4428], ["Si", 0.5, 0.8333, 0.4428], ["Si", 0.5, 0.3333, 0.4428], ["Si", 0.6667, 0.6667, 0.4428], ["Si", 0.8333, 0.0, 0.4428], ["Si", 0.6667, 0.1667, 0.4428], ["Si", 0.8333, 0.5, 0.4428], ["Si", 0.0, 0.8333, 0.4428], ["Si", 0.0, 0.3333, 0.4428], ["C", 1.0, 0.5, 0.4289], ["C", 0.1667, 0.8333, 0.4289], ["C", 0.0, 0.0, 0.4289], ["C", 0.1667, 0.3333, 0.4289], ["C", 0.3333, 0.6667, 0.4289], ["C", 0.3333, 0.1667, 0.4289], ["C", 0.5, 0.5, 0.4289], ["C", 0.6667, 0.8333, 0.4289], ["C", 0.5, 1.0, 0.4289], ["C", 0.6667, 0.3333, 0.4289], ["C", 0.8333, 0.6667, 0.4289], ["C", 0.8333, 0.1667, 0.4289], ["Si", 1.0, 0.5, 0.3866], ["Si", 0.1667, 0.8333, 0.3866], ["Si", 0.0, 0.0, 0.3866], ["Si", 0.1667, 0.3333, 0.3866], ["Si", 0.3333, 0.6667, 0.3866], ["Si", 0.3333, 0.1667, 0.3866], ["Si", 0.5, 0.5, 0.3866], ["Si", 0.6667, 0.8333, 0.3866], ["Si", 0.5, 1.0, 0.3866], ["Si", 0.6667, 0.3333, 0.3866], ["Si", 0.8333, 0.6667, 0.3866], ["Si", 0.8333, 0.1667, 0.3866], ["C", 0.1667, 0.6667, 0.3726], ["C", 0.3333, 0.0, 0.3726], ["C", 0.1667, 0.1667, 0.3726], ["C", 0.3333, 0.5, 0.3726], ["C", 0.5, 0.8333, 0.3726], ["C", 0.5, 0.3333, 0.3726], ["C", 0.6667, 0.6667, 0.3726], ["C", 0.8333, 0.0, 0.3726], ["C", 0.6667, 0.1667, 0.3726], ["C", 0.8333, 0.5, 0.3726], ["C", 0.0, 0.8333, 0.3726], ["C", 0.0, 0.3333, 0.3726], ["H", 0.1667, 0.6667, 0.3487], ["H", 0.3333, 0.0, 0.3487], ["H", 0.1667, 0.1667, 0.3487], ["H", 0.3333, 0.5, 0.3487], ["H", 0.5, 0.8333, 0.3487], ["H", 0.5, 0.3333, 0.3487], ["H", 0.6667, 0.6667, 0.3487], ["H", 0.8333, 0.0, 0.3487], ["H", 0.6667, 0.1667, 0.3487], ["H", 0.8333, 0.5, 0.3487], ["H", 0.0, 0.8333, 0.3487], ["H", 0.0, 0.3333, 0.3487], ["Si", 0.9965, 0.4988, 0.9998], ["Si", 0.1659, 0.831, 0.0018], ["Si", 0.9963, 0.9917, 0.0008], ["Si", 0.1675, 0.3328, 0.0001], ["Si", 0.3318, 0.6646, 0.0002], ["Si", 0.3263, 0.1624, 0.0007], ["Si", 0.4998, 0.5013, 0.9996], ["Si", 0.6644, 0.8314, 0.9986], ["Si", 0.4955, 0.9977, 0.9981], ["Si", 0.6632, 0.3325, 0.9993], ["Si", 0.8355, 0.6652, 0.0021], ["Si", 0.8345, 0.1626, 0.9999], ["C", 0.1647, 0.6636, 0.0143], ["C", 0.3327, 0.9994, 0.0142], ["C", 0.1621, 0.1637, 0.0141], ["C", 0.3337, 0.4992, 0.0141], ["C", 0.4991, 0.8334, 0.013], ["C", 0.4964, 0.3315, 0.0134], ["C", 0.6666, 0.6667, 0.0138], ["C", 0.8306, 0.9958, 0.0138], ["C", 0.6655, 0.1648, 0.0121], ["C", 0.8301, 0.4958, 0.0143], ["C", 0.0003, 0.8303, 0.0157], ["C", 0.9991, 0.3323, 0.0135], ["Si", 0.1661, 0.6658, 0.0562], ["Si", 0.3336, 1.0, 0.0562], ["Si", 0.1657, 0.1662, 0.0562], ["Si", 0.3335, 0.4997, 0.0561], ["Si", 0.5001, 0.8337, 0.0556], ["Si", 0.4993, 0.3332, 0.0559], ["Si", 0.6663, 0.6669, 0.056], ["Si", 0.8324, 0.9989, 0.056], ["Si", 0.6663, 0.1661, 0.0554], ["Si", 0.8327, 0.4988, 0.0563], ["Si", 0.0002, 0.833, 0.0569], ["Si", 0.9999, 0.3333, 0.0559], ["C", 0.1667, 0.5, 0.0701], ["C", 0.3333, 0.8333, 0.0701], ["C", 0.1667, 1.0, 0.0701], ["C", 0.3333, 0.3333, 0.0701], ["C", 0.5, 0.6667, 0.0701], ["C", 0.5, 0.1667, 0.0701], ["C", 0.6667, 0.5, 0.0701], ["C", 0.8333, 0.8333, 0.0701], ["C", 0.6667, 1.0, 0.0701], ["C", 0.8333, 0.3333, 0.0701], ["C", 0.0, 0.6667, 0.0701], ["C", 0.0, 0.1667, 0.0701], ["Si", 0.1667, 0.5, 0.1123], ["Si", 0.3333, 0.8333, 0.1123], ["Si", 0.1667, 1.0, 0.1123], ["Si", 0.3333, 0.3333, 0.1123], ["Si", 0.5, 0.6667, 0.1123], ["Si", 0.5, 0.1667, 0.1123], ["Si", 0.6667, 0.5, 0.1123], ["Si", 0.8333, 0.8333, 0.1123], ["Si", 0.6667, 1.0, 0.1123], ["Si", 0.8333, 0.3333, 0.1123], ["Si", 0.0, 0.6667, 0.1123], ["Si", 0.0, 0.1667, 0.1123], ["C", 0.1667, 0.6667, 0.1264], ["C", 0.3333, 0.0, 0.1264], ["C", 0.1667, 0.1667, 0.1264], ["C", 0.3333, 0.5, 0.1264], ["C", 0.5, 0.8333, 0.1264], ["C", 0.5, 0.3333, 0.1264], ["C", 0.6667, 0.6667, 0.1264], ["C", 0.8333, 0.0, 0.1264], ["C", 0.6667, 0.1667, 0.1264], ["C", 0.8333, 0.5, 0.1264], ["C", 0.0, 0.8333, 0.1264], ["C", 0.0, 0.3333, 0.1264], ["Si", 0.1667, 0.6667, 0.1685], ["Si", 0.3333, 0.0, 0.1685], ["Si", 0.1667, 0.1667, 0.1685], ["Si", 0.3333, 0.5, 0.1685], ["Si", 0.5, 0.8333, 0.1685], ["Si", 0.5, 0.3333, 0.1685], ["Si", 0.6667, 0.6667, 0.1685], ["Si", 0.8333, 0.0, 0.1685], ["Si", 0.6667, 0.1667, 0.1685], ["Si", 0.8333, 0.5, 0.1685], ["Si", 0.0, 0.8333, 0.1685], ["Si", 0.0, 0.3333, 0.1685], ["C", 1.0, 0.5, 0.1824], ["C", 0.1667, 0.8333, 0.1824], ["C", 0.0, 0.0, 0.1824], ["C", 0.1667, 0.3333, 0.1824], ["C", 0.3333, 0.6667, 0.1824], ["C", 0.3333, 0.1667, 0.1824], ["C", 0.5, 0.5, 0.1824], ["C", 0.6667, 0.8333, 0.1824], ["C", 0.5, 1.0, 0.1824], ["C", 0.6667, 0.3333, 0.1824], ["C", 0.8333, 0.6667, 0.1824], ["C", 0.8333, 0.1667, 0.1824], ["Si", 1.0, 0.5, 0.2247], ["Si", 0.1667, 0.8333, 0.2247], ["Si", 0.0, 0.0, 0.2247], ["Si", 0.1667, 0.3333, 0.2247], ["Si", 0.3333, 0.6667, 0.2247], ["Si", 0.3333, 0.1667, 0.2247], ["Si", 0.5, 0.5, 0.2247], ["Si", 0.6667, 0.8333, 0.2247], ["Si", 0.5, 1.0, 0.2247], ["Si", 0.6667, 0.3333, 0.2247], ["Si", 0.8333, 0.6667, 0.2247], ["Si", 0.8333, 0.1667, 0.2247], ["C", 0.1667, 0.6667, 0.2387], ["C", 0.3333, 0.0, 0.2387], ["C", 0.1667, 0.1667, 0.2387], ["C", 0.3333, 0.5, 0.2387], ["C", 0.5, 0.8333, 0.2387], ["C", 0.5, 0.3333, 0.2387], ["C", 0.6667, 0.6667, 0.2387], ["C", 0.8333, 0.0, 0.2387], ["C", 0.6667, 0.1667, 0.2387], ["C", 0.8333, 0.5, 0.2387], ["C", 0.0, 0.8333, 0.2387], ["C", 0.0, 0.3333, 0.2387], ["H", 0.1667, 0.6667, 0.2626], ["H", 0.3333, 0.0, 0.2626], ["H", 0.1667, 0.1667, 0.2626], ["H", 0.3333, 0.5, 0.2626], ["H", 0.5, 0.8333, 0.2626], ["H", 0.5, 0.3333, 0.2626], ["H", 0.6667, 0.6667, 0.2626], ["H", 0.8333, 0.0, 0.2626], ["H", 0.6667, 0.1667, 0.2626], ["H", 0.8333, 0.5, 0.2626], ["H", 0.0, 0.8333, 0.2626], ["H", 0.0, 0.3333, 0.2626], ["O", 0.214, 0.6158, 0.756], ["Mg", 0.9102, 0.4424, 0.8368], ["O", 0.6703, 0.838, 0.6475], ["Mg", 0.679, 0.677, 0.6713], ["O", 0.7657, 0.6475, 0.9061], ["La", 0.3452, 0.2032, 0.7424], ["O", 0.1915, 0.9189, 0.9041], ["O", 0.0096, 0.176, 0.7003], ["O", 0.843, 0.1551, 0.963], ["O", 0.7342, 0.3032, 0.8565], ["O", 0.999, 0.6683, 0.698], ["O", 0.0017, 0.0048, 0.6484], ["Mg", 0.9965, 0.8356, 0.6733], ["O", 0.8188, 0.8497, 0.81], ["O", 0.3325, 0.1692, 0.6483], ["O", 0.1191, 0.9926, 0.8257], ["Mg", 0.7894, 0.4583, 0.7274], ["Mg", 0.3278, 0.0036, 0.6722], ["O", 0.8444, 0.6663, 0.9659], ["O", 0.8372, 0.6721, 0.6476], ["O", 0.3273, 0.6582, 0.964], ["Mg", 0.5237, 0.5177, 0.718], ["O", 0.9211, 0.6484, 0.8407], ["O", 0.5984, 0.5463, 0.8403], ["O", 0.3962, 0.9829, 0.7581], ["Mg", 0.9779, 0.7865, 0.8043], ["O", 0.0121, 0.3411, 0.9131], ["O", 0.3585, 0.6186, 0.8105], ["La", 0.6363, 0.4339, 0.8768], ["O", 0.6221, 0.0454, 0.9044], ["O", 0.5675, 0.7843, 0.8701], ["O", 0.3309, 0.8276, 0.6994], ["O", 0.6712, 0.3348, 0.6483], ["Mg", 0.3344, 0.4967, 0.6713], ["Mg", 0.4735, 0.3259, 0.9458], ["La", 0.0244, 0.3474, 0.7361], ["O", 0.3185, 0.1592, 0.9639], ["O", 0.1721, 0.3388, 0.9635], ["O", 0.1662, 0.8354, 0.6483], ["Mg", 0.0057, 0.3401, 0.6706], ["O", 0.586, 0.9773, 0.8022], ["La", 0.0103, 0.7018, 0.9303], ["Mg", 0.1631, 0.665, 0.6725], ["O", 0.9947, 0.5043, 0.9628], ["O", 0.1026, 0.5308, 0.8516], ["O", 0.0037, 0.5034, 0.6473], ["Mg", 0.449, 0.5978, 0.8468], ["Mg", 0.9823, 0.0036, 0.7246], ["O", 0.1579, 0.0008, 0.7008], ["Mg", 0.2993, 0.0118, 0.8058], ["Mg", 0.6752, 0.8562, 0.7234], ["Mg", 0.5062, 0.3288, 0.6732], ["O", 0.6567, 0.8196, 0.9614], ["O", 0.334, 0.6676, 0.6477], ["Mg", 0.1764, 0.4436, 0.8225], ["Mg", 0.6795, 0.8744, 0.7845], ["O", 0.9207, 0.6338, 0.7702], ["O", 0.1696, 0.8344, 0.9652], ["La", 0.8054, 0.8099, 0.8618], ["O", 0.5001, 0.4693, 0.7592], ["O", 0.5054, 0.5026, 0.6481], ["O", 0.169, 0.3332, 0.6478], ["O", 0.676, 0.5033, 0.6984], ["La", 0.1327, 0.8069, 0.7364], ["O", 0.3724, 0.0064, 0.8484], ["O", 0.5151, 0.7574, 0.7556], ["O", 0.3542, 0.3444, 0.6998], ["O", 0.9909, 0.9737, 0.9648], ["O", 0.4895, 0.1585, 0.6994], ["Mg", 0.3095, 0.0001, 0.9419], ["O", 0.9914, 0.3906, 0.801], ["La", 0.028, 0.1384, 0.9319], ["Mg", 0.8414, 0.5081, 0.6708], ["O", 0.6496, 0.9932, 0.6984], ["La", 0.7657, 0.2526, 0.9289], ["La", 0.2359, 0.1272, 0.8693], ["O", 0.8348, 0.1716, 0.6484], ["Mg", 0.3632, 0.5332, 0.7723], ["O", 0.99, 0.0299, 0.8832], ["La", 0.4809, 0.8135, 0.9259], ["Mg", 0.5021, 0.8366, 0.6694], ["Mg", 0.4912, 0.9989, 0.7197], ["La", 0.5992, 0.0408, 0.8532], ["O", 0.507, 0.6708, 0.6976], ["O", 0.1929, 0.3177, 0.7702], ["O", 0.4415, 0.2717, 0.9039], ["Mg", 0.0703, 0.59, 0.7864], ["O", 0.1791, 0.5032, 0.6977], ["Mg", 0.8347, 0.0101, 0.6722], ["O", 0.4808, 0.9938, 0.961], ["Mg", 0.1585, 0.499, 0.9437], ["Mg", 0.383, 0.7987, 0.784], ["Mg", 0.5782, 0.1334, 0.7787], ["La", 0.1791, 0.7673, 0.8582], ["Mg", 0.6899, 0.6667, 0.9457], ["O", 0.1934, 0.7916, 0.8024], ["O", 0.8365, 0.0024, 0.7555], ["Mg", 0.6756, 0.1776, 0.6758], ["O", 0.4984, 0.003, 0.6481], ["O", 0.108, 0.0015, 0.7612], ["Mg", 0.3429, 0.6705, 0.7208], ["O", 0.4566, 0.2127, 0.796], ["O", 0.2325, 0.6435, 0.9071], ["O", 0.7062, 0.3206, 0.7606], ["O", 0.6523, 0.3332, 0.9622], ["O", 0.2647, 0.3911, 0.8577], ["La", 0.0143, 0.0989, 0.7935], ["Mg", 0.1722, 0.1743, 0.6744], ["Mg", 0.1577, 0.4575, 0.884], ["O", 0.8307, 0.8497, 0.699], ["O", 0.5117, 0.5068, 0.9626], ["O", 0.853, 0.3522, 0.6996], ["La", 0.653, 0.4599, 0.7923]]}, "definitions": "The barrier for holes is the channel's valence edge less the insulator's, and that for electrons is the insulator's conduction edge less the channel's. By our own rule, the glass's valence edge passes over one filled level for every 20 anions, which in oxides usually puts it 0.2 to 0.7 eV under the highest, and with nitrogen can put it further. Its conduction edge passes over up to as many empty levels that are spread over fewer than ten atoms.", "run_times": ["r²SCAN and HSE06 on the channel's crystal (8 atoms): 8 s on 16 vCPUs (Intel Xeon).", "melt, quench and vibrations of the glass with PET-MAD, 6 runs (114 atoms): 1,351 to 1,488 s each on 4 vCPUs (Intel Xeon).", "r²SCAN relaxation of the glass in the DFT code, 6 runs (114 atoms): 117 to 315 s each on 16 vCPUs (AMD EPYC, Intel Xeon).", "levels of the glass in the DFT code, once with HSE06 and twice with dielectric-dependent PBE0, 6 runs (114 atoms): 293 to 577 s each on 16 vCPUs (AMD EPYC, Intel Xeon).", "melt and quench of the insulator on the channel with PET-MAD, 10 runs (281 atoms): 624 to 1,552 s each on 16 vCPUs (AMD EPYC, Intel Xeon).", "r²SCAN relaxation of the stack in the DFT code, 10 runs (377 atoms): 259 to 656 s each on 16 vCPUs (Intel Xeon)."]}